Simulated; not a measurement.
{"material": "amorphous Al₀.₇Ta₀.₃O₁.₅₄N₀.₁₇ on Si", "family": "amorphous insulators on silicon, germanium and other cubic channels", "design": {"channel": "Si", "host": "Al", "guest": "Ta", "share": 0.3, "nitrogen": 0.1}, "what": "one cell of amorphous Al₀.₇Ta₀.₃O₁.₅₄N₀.₁₇", "formula": "Al30Ta13N7O67", "method": "Quenched from the melt with the learned potential PET-MAD, which also gave the vibrations, and relaxed with its cell in r²SCAN (our DFT code). The gap with vibrations is from one snapshot, so its difference from the gap at rest is noisy. A gap is at Γ. It passes over one filled level for every 20 anions, and up to as many empty ones that are spread over fewer than ten atoms. The number of empty levels that are passed over is 3 in r²SCAN, 3 in HSE06, and in dielectric-dependent PBE0 3 at rest and 1 in the snapshot. So those four gaps may not all end on the same level. With 1 empty level passed over in each, and the same filled ones, the gaps would be 4.01, 5.07, 6.30 and 6.49 eV. Our DFT code is version 0.2.0, and VASP is version 6.6.1, in our patched build r10. PET-MAD gives forces in two ways, as the gradient of its energy and by a quicker direct prediction, which needn't agree with it. This cell was quenched with the gradient, and the glasses in the method's own check against measurements with the direct forces. The optical permittivity is from r²SCAN in VASP.", "check_against_measurements": {"summary": "This method failed its check, against internal photoemission from one group on 12 channels and photoemission from seven groups on silicon. Between channels, a change in the insulator's conduction edge over the channel's valence edge was 0.68 eV off (root mean square), where 0.5 was allowed and predicting no change gives 0.70. A change of insulator was 0.69 eV off for electrons, against 0.64, and 0.87 for holes, against 0.92. Without silica, both were about twice as far off as predicting no change. Against internal photoemission, the conduction edges of insulators other than silica lay 0.5 eV too low on silicon, on average, and 0.5 eV too high on germanium. Barriers for holes were 0.7 eV too high on average, and Al₂O₃'s and HfO₂'s on silicon 0.9 to 2.3 eV too high. Nine of the alloy channels weren't compared, SiGe among them. The channel's gap, which the barrier for electrons subtracts, is unchecked, as are the density, the permittivity and the bonds.", "properties": {}}, "caveats": ["By our own rule, a cell is partly crystallised if its cations' strongest Bragg peak is over half a perfect crystal's. Glassy ones have 0.15 to 0.4 of it, and some lie between.", "The hybrid's gaps of these glasses can miss those of real films by about 2 eV either way. Silica's is 9.9 eV against a measured 8.9 (Afanas'ev and Stesmans, 2000)."], "quench_ps": 13.8, "partly_crystallised": false, "density_g_cm3": 4.771, "optical_permittivity_zz": 3.305, "gap_ev": {"r2scan": 4.267, "hse06": 5.33, "dielectric_dependent_pbe0": 6.57, "dielectric_dependent_pbe0_with_vibrations": 6.49}, "cations": {"Al": {"anions_around": 4.3, "median_bond_angstrom": 1.798}, "Ta": {"anions_around": 5.462, "median_bond_angstrom": 1.961}}, "largest_force_left_ev_angstrom": 0.045, "structure_from_learned_potential": {"lattice_angstrom": [[11.472, 0.0, 0.0], [0.0, 11.472, 0.0], [0.0, 0.0, 11.472]], "sites_fractional": [["O", 0.9529, 0.1541, 0.04], ["O", 0.6939, 0.864, 0.5837], ["N", 0.5671, 0.4571, 0.0979], ["O", 0.9891, 0.2861, 0.2149], ["N", 0.5959, 0.1306, 0.4901], ["O", 0.3758, 0.339, 0.6102], ["O", 0.1576, 0.6995, 0.9546], ["Ta", 0.1212, 0.1093, 0.7028], ["O", 0.9754, 0.4902, 0.0757], ["O", 0.9031, 0.7251, 0.8734], ["O", 0.5102, 0.1677, 0.6887], ["N", 0.5733, 0.679, 0.4532], ["O", 0.2641, 0.4969, 0.8065], ["O", 0.2218, 0.4262, 0.4133], ["Al", 0.2998, 0.3597, 0.745], ["O", 0.0749, 0.8099, 0.7344], ["Al", 0.2536, 0.3132, 0.515], ["Al", 0.3298, 0.5364, 0.3879], ["O", 0.5171, 0.7003, 0.6978], ["O", 0.2978, 0.6738, 0.3064], ["O", 0.8721, 0.9934, 0.1817], ["Ta", 0.644, 0.049, 0.6239], ["Ta", 0.5159, 0.3721, 0.2292], ["Al", 0.2579, 0.3996, 0.098], ["Ta", 0.7549, 0.7498, 0.9522], ["O", 0.6077, 0.2432, 0.2616], ["Al", 0.1524, 0.0709, 0.4477], ["O", 0.746, 0.8299, 0.0884], ["O", 0.8852, 0.7432, 0.6205], ["Al", 0.75, 0.9126, 0.2183], ["Al", 0.1303, 0.7871, 0.089], ["Al", 0.5866, 0.5542, 0.7662], ["O", 0.8141, 0.0578, 0.5967], ["O", 0.485, 0.5777, 0.8837], ["Ta", 0.9714, 0.1172, 0.2192], ["O", 0.2569, 0.8636, 0.1379], ["Al", 0.488, 0.9914, 0.2476], ["O", 0.9623, 0.5336, 0.7351], ["N", 0.4836, 0.47, 0.3691], ["O", 0.329, 0.5194, 0.0359], ["Ta", 0.0214, 0.8348, 0.582], ["O", 0.7143, 0.5994, 0.9872], ["Al", 0.3177, 0.2154, 0.2947], ["N", 0.9828, 0.2041, 0.7018], ["O", 0.7914, 0.6121, 0.4641], ["Al", 0.4588, 0.6936, 0.5595], ["O", 0.1635, 0.461, 0.2015], ["O", 0.8278, 0.1255, 0.364], ["O", 0.7085, 0.1562, 0.7534], ["Ta", 0.3078, 0.6253, 0.8918], ["Al", 0.1024, 0.3683, 0.3114], ["Al", 0.4707, 0.2267, 0.5499], ["Al", 0.7745, 0.7731, 0.4767], ["O", 0.7135, 0.8068, 0.3249], ["O", 0.9891, 0.4871, 0.3322], ["O", 0.3834, 0.8324, 0.5504], ["O", 0.8884, 0.0065, 0.8427], ["Al", 0.635, 0.7976, 0.7113], ["O", 0.1614, 0.38, 0.6412], ["O", 0.8965, 0.8754, 0.4556], ["Al", 0.0484, 0.7808, 0.8784], ["Al", 0.4071, 0.7998, 0.1402], ["O", 0.0407, 0.8828, 0.9959], ["O", 0.3081, 0.0967, 0.0176], ["O", 0.2326, 0.225, 0.7888], ["O", 0.3584, 0.0742, 0.2476], ["Al", 0.8577, 0.1111, 0.7394], ["Al", 0.9048, 0.0324, 0.4698], ["O", 0.7969, 0.3459, 0.0273], ["O", 0.3322, 0.626, 0.5132], ["O", 0.6459, 0.4054, 0.8482], ["O", 0.4493, 0.8522, 0.304], ["O", 0.5463, 0.1475, 0.9494], ["Ta", 0.9594, 0.3363, 0.0255], ["O", 0.5215, 0.69, 0.1745], ["Al", 0.4801, 0.5861, 0.0514], ["O", 0.1971, 0.1712, 0.5594], ["Ta", 0.2781, 0.7909, 0.4231], ["O", 0.2558, 0.9881, 0.6965], ["O", 0.0583, 0.7033, 0.1866], ["Ta", 0.3723, 0.8875, 0.7284], ["O", 0.1634, 0.3044, 0.0188], ["O", 0.4747, 0.9427, 0.1013], ["O", 0.9288, 0.3975, 0.5484], ["Ta", 0.006, 0.3802, 0.6911], ["O", 0.1308, 0.7549, 0.489], ["Al", 0.8709, 0.4802, 0.4314], ["O", 0.9826, 0.3531, 0.867], ["O", 0.4075, 0.939, 0.8751], ["Al", 0.0395, 0.5565, 0.1974], ["O", 0.6612, 0.8391, 0.8579], ["Al", 0.986, 0.0269, 0.9551], ["O", 0.1713, 0.2233, 0.3449], ["O", 0.6371, 0.0158, 0.2632], ["N", 0.3635, 0.3186, 0.1867], ["O", 0.3765, 0.2278, 0.4324], ["O", 0.4269, 0.3261, 0.8351], ["O", 0.3055, 0.7433, 0.7735], ["Al", 0.2082, 0.1841, 0.936], ["Al", 0.8684, 0.6468, 0.7356], ["Al", 0.5698, 0.745, 0.3113], ["Al", 0.6881, 0.4464, 0.9971], ["O", 0.3921, 0.7209, 0.0112], ["Al", 0.2568, 0.018, 0.1426], ["O", 0.0233, 0.0603, 0.37], ["N", 0.0476, 0.0015, 0.5795], ["Ta", 0.5661, 0.252, 0.828], ["O", 0.534, 0.938, 0.6916], ["O", 0.5867, 0.4851, 0.6228], ["O", 0.7169, 0.6478, 0.756], ["Ta", 0.6218, 0.5165, 0.4657], ["Al", 0.4474, 0.0353, 0.9813], ["O", 0.2334, 0.9474, 0.3998], ["O", 0.1148, 0.0595, 0.1635], ["Al", 0.6781, 0.1433, 0.3501], ["O", 0.7339, 0.4145, 0.3976], ["O", 0.1115, 0.0763, 0.8781]]}, "structure_after_r2scan": {"lattice_angstrom": [[11.661, 0.196, 0.086], [0.196, 11.216, 0.04], [0.086, 0.04, 11.532]], "sites_fractional": [["O", 0.9573, 0.1522, 0.0481], ["O", 0.6959, 0.8653, 0.5799], ["N", 0.5725, 0.4547, 0.0916], ["O", 0.9912, 0.285, 0.2181], ["N", 0.5972, 0.1406, 0.489], ["O", 0.3704, 0.3441, 0.612], ["O", 0.1577, 0.6979, 0.9609], ["Ta", 0.1148, 0.1054, 0.6978], ["O", 0.9763, 0.497, 0.0782], ["O", 0.8961, 0.7289, 0.8736], ["O", 0.5122, 0.1752, 0.6873], ["N", 0.5698, 0.6747, 0.4504], ["O", 0.2598, 0.4991, 0.8122], ["O", 0.2242, 0.4232, 0.412], ["Al", 0.2967, 0.3602, 0.7494], ["O", 0.0707, 0.7859, 0.7368], ["Al", 0.2487, 0.3178, 0.5252], ["Al", 0.3357, 0.5305, 0.3901], ["O", 0.5119, 0.7085, 0.6954], ["O", 0.3041, 0.669, 0.3066], ["O", 0.8768, 0.9848, 0.1878], ["Ta", 0.6435, 0.0541, 0.6218], ["Ta", 0.5229, 0.3734, 0.2256], ["Al", 0.2622, 0.3983, 0.0987], ["Ta", 0.7479, 0.7597, 0.9488], ["O", 0.6149, 0.2404, 0.2532], ["Al", 0.164, 0.09, 0.4237], ["O", 0.74, 0.8369, 0.0865], ["O", 0.8846, 0.7356, 0.6171], ["Al", 0.7534, 0.9094, 0.2201], ["Al", 0.1318, 0.793, 0.0918], ["Al", 0.5853, 0.5555, 0.7652], ["O", 0.811, 0.0606, 0.5973], ["O", 0.4826, 0.5778, 0.8797], ["Ta", 0.9691, 0.1123, 0.2254], ["O", 0.2592, 0.8624, 0.1405], ["Al", 0.4919, 0.9906, 0.241], ["O", 0.9354, 0.5206, 0.7499], ["N", 0.4902, 0.4601, 0.374], ["O", 0.3341, 0.5174, 0.0367], ["Ta", 0.0218, 0.825, 0.5864], ["O", 0.7085, 0.6057, 0.9809], ["Al", 0.329, 0.221, 0.298], ["N", 0.9745, 0.206, 0.7035], ["O", 0.7878, 0.6092, 0.464], ["Al", 0.4571, 0.6908, 0.5581], ["O", 0.1633, 0.4612, 0.1992], ["O", 0.8253, 0.1182, 0.3638], ["O", 0.7043, 0.1564, 0.7545], ["Ta", 0.3076, 0.6264, 0.8953], ["Al", 0.1042, 0.3682, 0.3085], ["Al", 0.4693, 0.2336, 0.5493], ["Al", 0.7825, 0.7726, 0.4769], ["O", 0.7176, 0.7999, 0.3251], ["O", 0.9904, 0.4892, 0.3317], ["O", 0.3806, 0.8335, 0.5453], ["O", 0.8835, 0.0092, 0.8484], ["Al", 0.6304, 0.8018, 0.7064], ["O", 0.159, 0.386, 0.6467], ["O", 0.9024, 0.8729, 0.4555], ["Al", 0.0432, 0.7728, 0.8834], ["Al", 0.4084, 0.7974, 0.1423], ["O", 0.0386, 0.8828, 0.9955], ["O", 0.3016, 0.0913, 0.0175], ["O", 0.2338, 0.2219, 0.7874], ["O", 0.3634, 0.0776, 0.2436], ["Al", 0.8532, 0.1106, 0.7394], ["Al", 0.9055, 0.0318, 0.4753], ["O", 0.8074, 0.3514, 0.0185], ["O", 0.3353, 0.6215, 0.5142], ["O", 0.6451, 0.4062, 0.8461], ["O", 0.4514, 0.8519, 0.3015], ["O", 0.5406, 0.1454, 0.9489], ["Ta", 0.967, 0.3393, 0.029], ["O", 0.5241, 0.6858, 0.1742], ["Al", 0.482, 0.5856, 0.047], ["O", 0.1791, 0.1761, 0.552], ["Ta", 0.2805, 0.7914, 0.4202], ["O", 0.2548, 0.9892, 0.69], ["O", 0.0594, 0.7109, 0.1906], ["Ta", 0.3736, 0.8871, 0.7243], ["O", 0.1703, 0.3008, 0.0252], ["O", 0.4767, 0.9394, 0.0976], ["O", 0.9378, 0.4012, 0.5473], ["Ta", 0.0039, 0.3784, 0.6938], ["O", 0.137, 0.757, 0.4877], ["Al", 0.8727, 0.4771, 0.4301], ["O", 0.0055, 0.3476, 0.8741], ["O", 0.4077, 0.942, 0.8679], ["Al", 0.0402, 0.5615, 0.1979], ["O", 0.6568, 0.8501, 0.8511], ["Al", 0.9838, 0.029, 0.9535], ["O", 0.1801, 0.2205, 0.3281], ["O", 0.637, 0.0124, 0.2642], ["N", 0.3728, 0.3258, 0.1906], ["O", 0.3683, 0.2184, 0.4417], ["O", 0.4244, 0.3301, 0.8348], ["O", 0.3042, 0.7462, 0.7757], ["Al", 0.2043, 0.1812, 0.9319], ["Al", 0.8597, 0.6491, 0.7384], ["Al", 0.5739, 0.7428, 0.3091], ["Al", 0.6926, 0.4483, 0.9905], ["O", 0.3935, 0.7222, 0.0119], ["Al", 0.2562, 0.0202, 0.1488], ["O", 0.0228, 0.076, 0.3856], ["N", 0.0339, 0.9931, 0.6006], ["Ta", 0.5633, 0.2534, 0.8293], ["O", 0.5311, 0.9423, 0.6818], ["O", 0.5853, 0.4848, 0.6236], ["O", 0.7098, 0.653, 0.7516], ["Ta", 0.6254, 0.5119, 0.4667], ["Al", 0.4428, 0.0329, 0.9789], ["O", 0.2341, 0.9524, 0.3929], ["O", 0.113, 0.0476, 0.1788], ["Al", 0.6784, 0.1407, 0.3493], ["O", 0.7411, 0.4076, 0.3983], ["O", 0.1071, 0.0764, 0.8744]]}, "run_times": ["r²SCAN and HSE06 on the channel's crystal in our DFT code (8 atoms): 26 s on 16 vCPUs (Intel Xeon).", "melt and quench of the insulator on the channel with PET-MAD, 10 runs (231 atoms): 441 to 1,601 s each on 16 vCPUs (AMD EPYC, Intel Xeon).", "r²SCAN relaxation of the stack in our DFT code, 10 runs (231 atoms): 153 to 360 s each on 16 vCPUs (AMD EPYC, Intel Xeon).", "melt, quench and vibrations of the glass with PET-MAD, on its energy's gradient, 6 runs (117 atoms): 4,032 to 4,172 s each on 4 vCPUs (AMD EPYC).", "r²SCAN relaxation of the glass in our DFT code, 6 runs (117 atoms): 102 to 242 s each on 16 vCPUs (AMD EPYC, Intel Xeon).", "levels of the glass in our DFT code, once with HSE06 and twice with dielectric-dependent PBE0, 6 runs (117 atoms): 168 to 383 s each on 16 vCPUs (AMD EPYC, Intel Xeon)."]}